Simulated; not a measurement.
{"step": "SiH4* + Cl* → SiH3* + HCl*", "face": "Cu(111)", "about": "Part of a network of reactions for the thermal atomic layer deposition of Cu on itself. The slab was cut from the crystal at rev-vdW-DF2's lattice (a = 3.608 Å), and is 6.2 Å thick, with its lowest 50% of atoms held. In rev-vdW-DF2's tests of this slab with Cl, CO and an adatom, a finer k-mesh than the energies' moved an energy of adsorption by up to 0.02 eV (1.4%), a wider cell (where the site was the same) by 0.03 eV (2.2%), and more held layers by 0.04 eV (3.0%), where the percentages are of those energies' mean size.", "method": "Plane-wave PAW DFT in our DFT code. rev-vdW-DF2 made the structures and vibrations, from starts that learned potentials proposed, and r²SCAN+rVV10, optB88-vdW and RPBE are single points on those structures. optB88-vdW is close kin to rev-vdW-DF2, so their agreement shows little, and RPBE has no dispersion, so it binds large fragments too weakly. A star marks what is adsorbed. Each fragment is alone in its cell on a clean face, where a film that grows is crowded and rough. Energies are electronic, with no zero-point energy unless they say so. The slab is Cu64, with its lowest 32 atoms held, in a cell of 0.90 nm² by 22.5 Å, with a dipole correction. Its k-mesh is 2×2 shifted for structures and 4×4 shifted for energies, which are extrapolated from a Gaussian smearing of 0.2 eV. Each energy had a search for lower electronic states. rev-vdW-DF2's also tested for a magnet, and the other methods have spin only where it found one. Wavenumbers are with the slab held still, so by the reduced mass the stretch of a bond to one of its atoms is too low, by up to about half where that atom is much the lighter. Reactants and products are each at their lowest found, and apart, from runs that aren't among those timed here. For a metal complex that any cycle doses, a whole silane, H2, O2, O3 and N2O, that is only among the forms in which it lands from the gas. Atoms count as bonded within 1.22 times the sum of their covalent radii plus 0.1 Å, and hollows of different stacking aren't told apart.", "search": "The learned potential PET-MAD began 18 scans and 40 guesses with the bonds half made, and refined the lowest, which it also tried at 24 other places. Another learned potential climbed from 32 copies of the lowest tops. DFT tried 3 of the lowest paths, and a lower one may exist. Moves between sites and conformers are taken to be faster than the step. One calculator jumped between all these structures, which is the likely cause of any warning on its trajectory's energy.", "known_errors": ["Against 15 barriers of small molecules on Ru, Rh, Ir and NiAl, derived from measurements (three are those of functionals that match molecular beams, one of them RPBE), the mean absolute error was 0.41 eV (46% of the mean size) in rev-vdW-DF2, 0.50 (55%) in r²SCAN+rVV10, 0.35 (39%) in optB88-vdW and 0.16 (18%) in RPBE. On average rev-vdW-DF2 put the 7 from the gas 0.56 eV (77%) too low, the 5 splittings on the surface 0.29 eV (31%) too low and the 3 recombinations 0.28 eV (22%) too high. In rev-vdW-DF2, 29 differences between them of over 0.2 eV (0.87 on average) were 58% off, and 86% had the right sign. So rev-vdW-DF2 missed our pass mark (0.2 eV and 25%, with differences under 50% off and 85% right in sign). RPBE met it. Trends between faces are barely tested. No measured case had a halogen, a precursor or a large ligand, or was on Mo or a silicide.", "A random 162 steps were searched again on PET-MAD alone, about three times as hard and from another seed. In rev-vdW-DF2 its top was over 0.1 eV lower (about 14% of a typical barrier) in 24, and that much higher in 11. Only 10 of the lower ones were converged saddles that lead to the products, and those were at most 0.5 eV lower.", "As a test of the program alone, VASP made r²SCAN+rVV10 single points on the same structures for 1099 steps of smaller fragments without spin. Its barriers differed from our DFT code's by a mean 0.004 eV (0.6% of their mean size), and by at most 0.03."], "outcome": "The top is a saddle that was converged on DFT's forces, with a negative curvature along its mode. DFT relaxations from its two sides gave the structures before and after it. Those could stop at 0.05 eV/Å, so either may be a shelf and no true minimum.", "top_above_the_reactants_eV": {"rev-vdW-DF2": 0.87, "r²SCAN+rVV10": 1.02, "optB88-vdW": 0.92, "RPBE": 0.84, "range": "0.18 eV, 20% of their mean size (0.15 eV without RPBE)"}, "reaction_energy_eV": {"rev-vdW-DF2": 0.67, "r²SCAN+rVV10": 0.99, "optB88-vdW": 0.63, "RPBE": 0.28, "range": "0.71 eV, 111% of their mean size (0.36 eV without RPBE)", "signs": "agree"}, "rates": {"about": "By transition-state theory, at kT/h over the highest in free energy of the top and the two sides, with no tunnelling, diffusion or count of equivalent paths. Where two fragments meet, a constant is per site, and is to be multiplied by both coverages. The adsorbate's atoms vibrate harmonically on a rigid slab, with imaginary modes and those under 50 cm⁻¹ raised to that, which understates the entropy of what is loosely bound.", "°C": [200, 300, 400], "forward": {"rev-vdW-DF2_zero_point_change_to_the_top_eV": -0.11, "rev-vdW-DF2_prefactor_over_the_top_at_300_°C_per_s": "4.8e+12", "log10_rate_constant_per_s": {"rev-vdW-DF2": [4.6, 6.0, 7.1], "r²SCAN+rVV10": [3.0, 4.7, 6.0], "optB88-vdW": [4.0, 5.6, 6.7], "RPBE": [4.9, 6.3, 7.3], "range": [1.9, 1.6, 1.3], "range_without_RPBE": [1.6, 1.3, 1.1]}}, "backward": {"rev-vdW-DF2_zero_point_change_to_the_top_eV": -0.07, "rev-vdW-DF2_prefactor_over_the_top_at_300_°C_per_s": "5.4e+10", "log10_rate_constant_per_s": {"rev-vdW-DF2": [9.3, 9.5, 9.7], "r²SCAN+rVV10": [11.2, 11.1, 11.0], "optB88-vdW": [8.4, 8.8, 9.0], "RPBE": [5.6, 6.5, 7.1], "range": [5.6, 4.6, 3.9], "range_without_RPBE": [2.8, 2.3, 2.0]}}}, "in_rev-vdW-DF2": {"apart": {"SiH4*": "Si to 2 Cu; H to 1 Cu (×2)", "Cl*": "Cl to 3 Cu", "HCl*": "no bond to the slab", "SiH3*": "Si to 3 Cu; H to 1 Cu"}, "along_the_path": {"before": {"eV_against_the_top_on_the_structures_mesh": -0.88, "parting_Si1–H4_Å": 1.57, "forming_H4–Cl6_Å": 2.99, "bonded": "Si to 3 Cu; H to 1 Cu (×3); Cl to 3 Cu"}, "top": {"eV_against_the_top_on_the_structures_mesh": 0.0, "parting_Si1–H4_Å": 2.05, "forming_H4–Cl6_Å": 1.55, "bonded": "Si to 3 Cu; H to 1 Cu (×2); Cl to 1 Cu"}, "after": {"eV_against_the_top_on_the_structures_mesh": -0.19, "parting_Si1–H4_Å": 4.13, "forming_H4–Cl6_Å": 1.32, "bonded": "Si to 3 Cu; H to 1 Cu (×2)"}}, "at_the_top": {"bonds_to_the_slab_Å": {"Si1–Cu(s)": [2.31, 2.44, 2.47], "H2–Cu(s)": [1.78], "H3–Cu(s)": [1.73], "Cl6–Cu(s)": [2.42]}, "own_bonds_Å": {"Si1–H2": 1.58, "Si1–H3": 1.59, "Si1–H5": 1.5, "H4–Cl6": 1.55}, "bader_charge_e": -0.28, "bader_charges_e": {"Si1": 1.73, "H2": -0.58, "H3": -0.56, "H4": 0.14, "H5": -0.59, "Cl6": -0.42}, "work_function_eV": {"clean": 5.02, "with_it": 4.86}, "d_band_centre_of_the_bonded_atoms_when_clean_eV": -2.44, "largest_move_of_a_slab_atom_Å": 0.11, "wavenumbers_cm-1": "653i 34 109 134 177 242 264 344 384 468 588 670 770 1054 1140 1574 1634 2107", "structure_Å": "Si1 0.00 0.00 1.92; H2 0.22 1.57 1.84; H3 1.49 -0.54 1.78; H4 -1.97 -0.57 1.82; H5 -0.16 -0.19 3.39; Cl6 -3.38 -0.67 2.44; Cu(s) -1.21 -0.68 0.06; Cu(s) 0.07 1.64 0.07; Cu(s) 1.42 -0.69 0.05; Cu(s) -3.79 -0.65 0.06"}}, "run_times": ["a search for a fragment's poses with the learned potential PET-MAD (69 atoms): 213 s on 16 vCPUs (Intel Xeon).", "a search for a step's saddles with the learned potential PET-MAD (70 atoms): 816 s on 16 vCPUs (AMD EPYC).", "rev-vdW-DF2 search for a saddle and its ends in our DFT code, with the learned potential PET-MAD choosing the steps, 2 runs (70 atoms): 373 to 585 s each on 16 vCPUs (AMD EPYC).", "rev-vdW-DF2 relaxation of a slab in our DFT code (64 atoms): 33 s on 16 vCPUs (AMD EPYC).", "rev-vdW-DF2 single point on a slab in our DFT code, with a search for lower electronic states, 3 runs (64 to 70 atoms): 61 to 940 s each on 16 vCPUs (AMD EPYC, Intel Xeon).", "r²SCAN+rVV10 single point on a slab in our DFT code, with a search for lower electronic states, 2 runs (64 to 70 atoms): 156 to 238 s each on 16 vCPUs (AMD EPYC).", "optB88-vdW single point on a slab in our DFT code, with a search for lower electronic states, 2 runs (64 to 70 atoms): 51 to 77 s each on 16 vCPUs (AMD EPYC, Intel Xeon).", "RPBE single point on a slab in our DFT code, with a search for lower electronic states, 2 runs (64 to 70 atoms): 42 to 100 s each on 16 vCPUs (AMD EPYC, Intel Xeon).", "searches for saddles and their ends with a learned potential, and not DFT (70 atoms): 19 s on one shared H100.", "rev-vdW-DF2 force constants of an adsorbate by finite differences in our DFT code (70 atoms): 364 s on 16 vCPUs (AMD EPYC)."]}